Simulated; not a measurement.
{"formula": "Mo3Pd2N", "space_group": "P4_132", "property": "vacancy", "of": {"defect": "Mo vacancy", "charge": 0}, "method": {"name": "r²SCAN supercell, relaxed in a fixed cell", "program": "dft", "known_error": "In 25 pure metals the vacancy's energy was 0.3 eV from the measured one on average and up to 1.1 eV off; no alloy or metallic compound was checked, and of magnetic compounds only two oxides, whose O vacancies were 0.3 and 0.9 eV too high."}, "notes": ["It is in a supercell of 48 atoms that repeats every 9.6 Å.", "In the compound the chemical potential of Mo is at most its element's, and wherever it is lower, the vacancy costs less by as much."], "values": {"formation_energy_with_its_atom_put_in_its_element_eV": 2.42, "the_same_with_no_atom_moved_eV": 2.59, "element_as": "bcc Mo (space group Im-3m)", "change_of_net_moment_muB": 0.0}, "structure": {"cell": {"a": 6.823}, "sites": [["Mo", "12d", 0.125, 0.2019, 0.4519], ["Pd", "8c", 0.0601, 0.0601, 0.0601], ["N", "4a", 0.375, 0.375, 0.375]], "relaxed_in": "r²SCAN", "starting_structure": "a measured one from the Crystallography Open Database"}, "ground_state": {"method": "r²SCAN", "program": "dft", "energy_above_hull_meV_per_atom": 0, "magnetic_order": "none"}, "notes_on_the_results": {"notes": ["Relaxing moves the nearest atoms: 2 N by 0.06 Å outwards.", "A learned potential (PET-OMat) gave DFT its first guess, and found no other low minimum by pushing the atoms around this vacancy."]}, "run_times": {"this_property": ["The learned potential PET-OMat, relaxations of a supercell with a vacancy (47 atoms, 1 defect position): 35 s on 16 vCPUs (AMD EPYC).", "r²SCAN relaxation in a fixed cell, 2 runs (3×3×3 k-mesh): 42 s (48 atoms, 4 steps) and 49 s (47 atoms, 5 steps) on 16 vCPUs (Intel Xeon).", "r²SCAN single point, 5 runs: from 16 s (24 atoms, 432 k-points) to 4.0 min (47 atoms, 6×6×6 k-mesh) on 16 vCPUs, summing to 7.0 min.", "r²SCAN single point (24 atoms, 54 k-points): 32 s on 4 vCPUs (Intel Xeon).", "Together these used 2.5 vCPU-hours.", "Its runs, timed or not, include those on the perfect crystal, but not any shared ones behind its element's energy."]}}